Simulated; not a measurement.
{"formula": "Ag3PSe4", "space_group": "Pmn2_1", "property": "dielectric response", "method": {"name": "r²SCAN perturbation theory, at 0 K", "program": "dft", "known_error": "In our tests against measurements, in r²SCAN, electronic permittivities over 5, in transition metals' compounds, were typically 16% too high (12 crystals), and static ones under 20 in those compounds were 13% off (10, mostly measured at room temperature)."}, "notes": ["In our tests on crystals that have gaps under 1.5 eV and no Pb or Bi, the electronic permittivity was up to 40% off.", "The indices and the reflectance, at normal incidence, hold well below the gap and above the vibrations, and the polarisability is by Clausius and Mossotti's relation. A single permittivity is a mean over directions, and the single index and the reflectance follow from the mean electronic permittivity. The principal indices are listed lowest first, and the birefringence is their spread.", "Tensors have x along a and y in the plane of a and b, and a Born tensor is that of the atom at its site's listed position, with a row for each direction of the field. An element's sites are numbered in the structure's order.", "The listed frequencies are harmonic, at Γ and transverse, with each degenerate set given once. Stability away from Γ wasn't calculated.", "The static permittivity is for a cell that keeps its shape, so it leaves out any part from a piezoelectric strain.", "The remaining notes are on the crystal's structure and ground state.", "r²SCAN puts Cu's and Ag's filled d levels too high, so such a compound's gap is typically 0.6 to 1.1 eV too narrow, and can close."], "caution": "Some of these results are doubtful; see the notes after them.", "structure": {"cell": {"a": 7.957, "b": 7.346, "c": 6.675}, "sites": [["Ag", "2a", 0, 0.1626, 0], ["Ag", "4b", 0.2045, 0.2793, 0.3771], ["P", "2a", 0, 0.7986, 0.4069], ["Se", "2a", 0, 0.0644, 0.5688], ["Se", "2a", 0, 0.811, 0.0736], ["Se", "4b", 0.225, 0.6372, 0.5024]], "relaxed_in": "r²SCAN", "starting_structure": "a calculated one from the Materials Project"}, "values": {"static_permittivity": 11.3, "electronic_permittivity": 8.22, "ionic_permittivity": 3.09, "refractive_index": 2.87, "principal_refractive_indices": [2.835, 2.876, 2.889], "birefringence": 0.053, "reflectance_below_the_gap": 0.233, "electronic_polarisability_Å3_per_formula_unit": 32.9, "static_permittivity_tensor": [[11.3, 0, 0], [0, 10.7, 0], [0, 0, 11.8]], "electronic_permittivity_tensor": [[8.34, 0, 0], [0, 8.04, 0], [0, 0, 8.27]], "born_charges_e": [{"site": "Ag1", "mean": 1.14, "tensor": [[1.41, 0, 0], [0, 1.06, -0.07], [0, -0.03, 0.95]]}, {"site": "Ag2", "mean": 1.16, "tensor": [[1.0, 0.04, 0.01], [0.02, 1.29, 0.1], [0.03, 0.05, 1.19]]}, {"site": "P", "mean": 2.49, "tensor": [[2.72, 0, 0], [0, 2.11, 0.23], [0, -0.55, 2.65]]}, {"site": "Se1", "mean": -1.22, "tensor": [[-0.69, 0, 0], [0, -2.04, -0.4], [0, -0.31, -0.92]]}, {"site": "Se2", "mean": -1.64, "tensor": [[-0.97, 0, 0], [0, -1.23, 0.07], [0, 0.16, -2.71]]}, {"site": "Se3", "mean": -1.55, "tensor": [[-2.23, 0.68, -0.52], [0.35, -1.24, 0.03], [-0.49, 0.06, -1.17]]}], "infrared_active_frequencies_cm-1": [26, 33, 38, 44, 46, 49, 52, 54, 57, 59, 67, 90, 94, 96, 110, 120, 124, 129, 139, 142, 153, 156, 157, 171, 178, 182, 185, 189, 218, 219, 376, 390, 396, 397, 417], "permittivity_that_each_adds": [0.0, 0.01, 0.01, 0.11, 0.04, 0.0, 0.49, 0.01, 0.03, 0.09, 0.45, 0.33, 0.51, 0.04, 0.2, 0.06, 0.0, 0.0, 0.03, 0.02, 0.01, 0.0, 0.0, 0.0, 0.03, 0.02, 0.01, 0.04, 0.0, 0.01, 0.22, 0.18, 0.0, 0.07, 0.04], "other_optical_frequencies_cm-1": [18, 29, 42, 59, 109, 114, 126, 167, 168, 384], "highest_polar_longitudinal_frequency_cm-1": 421}, "ground_state": {"method": "r²SCAN", "program": "dft", "energy_above_hull_meV_per_atom": 2, "magnetic_order": "none"}, "notes_on_the_results": {"notes": ["Of the 3.09 that the ions add to the mean permittivity, 0.51 comes from the vibration at 94 cm⁻¹ (kinetic energy 49% Se and 48% Ag), 0.49 from that at 52 cm⁻¹ (77% Ag and 20% Se) and 0.45 from that at 67 cm⁻¹ (87% Ag and 13% Se). The lowest vibration that adds 0.1 or more is at 44 cm⁻¹ (70% Ag and 30% Se), and adds 0.11. The polar vibrations' mean frequency, weighted by what each adds and taken over inverse squares, is 76 cm⁻¹.", "The lowest optical vibration's kinetic energy is 52% Se and 46% Ag, and the highest one's 85% P and 15% Se.", "The lowest frequency is too near zero to tell whether the crystal would distort, since for such a vibration a real one under 20 cm⁻¹ can't be told from an imaginary one.", "The remaining notes are on the crystal's structure and ground state.", "The crystal's relaxation moved far from the starting structure."]}, "run_times": {"this_property": ["r²SCAN DFPT Γ-point phonons, permittivity and Born charges with their ground state (16 atoms, 72 k-points, 1,200-point k-mesh for the field's response in a reduced basis): 45 min on 16 vCPUs (Intel Xeon)."]}}